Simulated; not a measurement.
{"formula": "Ba3Ag2As4", "space_group": "C2/m", "property": "Bader charges", "method": {"name": "r²SCAN+rVV10, with Bader's analysis of the density", "program": "our DFT code", "known_error": "In our tests on over 100 crystals, our DFT code's and VASP's mean charges of an element differed by 0.01 e in the median, and by about 0.3 e at most, in perchlorates, where our DFT code's match a calculation with all the electrons."}, "notes": ["Sites are numbered by element in the order of the structure's list, and are given only where an element's atoms differ by 0.05 e or more.", "A Bader charge is not an oxidation state: in a salt it's usually smaller, and in an alloy it also counts how the atoms share the space.", "Our own script averages the atoms' charges, and gives any maximum of the density on a bond between two like atoms of a non-metal or metalloid to those atoms.", "Electrons between the atoms, as in an electride, count as an atom's unless the density has a maximum there."], "structure": {"cell": {"a": 12.205, "b": 4.538, "c": 9.281, "beta": 102.54}, "sites": [["Ba", "2a", 0, 0, 0], ["Ba", "4i", 0.357, 0, 0.3414], ["Ag", "4i", 0.3663, 0, 0.7265], ["As", "4i", 0.0805, 0, 0.3684], ["As", "4i", 0.2852, 0, 0.963]], "relaxed_in": "r²SCAN+rVV10", "starting_structure": "a calculated one from the Alexandria database"}, "values": {"mean_charges_e": {"Ba": 1.33, "Ag": -0.2, "As": -0.9}, "charges_of_unlike_sites_e": {"As1": -1.11, "As2": -0.69}, "mean_basin_volumes_Å3": {"Ba": 27.3, "Ag": 23.9, "As": 30.3}}, "ground_state": {"method": "r²SCAN+rVV10", "program": "our DFT code", "energy_above_hull_meV_per_atom": 51, "magnetic_order": "none"}, "run_times": {"this_property": ["Our DFT code, r²SCAN+rVV10 single point with Bader charges (9 atoms, 384 k-points): 16 s on 16 vCPUs (AMD EPYC)."]}}